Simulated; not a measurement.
{"formula": "MgZr2Pd9", "space_group": "P4/mmm", "property": "relaxed structure and formation energy", "method": {"name": "r²SCAN", "program": "dft", "known_error": "On alloys and other crystals with few anions or none in our tests, it missed measured formation enthalpies by 0.05 eV per atom and volumes by 1.5% on average. Its competing phases and elements may have used any of our builds. Put on one zero, their energies agreed within 0.13 meV per atom in nine of ten, but about one magnetic run in fifty ended in another state."}, "notes": ["A learned potential took the relaxation's first steps, and DFT finished it. No distortion of lower symmetry was looked for, except any that an order of spins or orbitals brings, so the crystal may be unstable against one.", "The hull is built from a list of measured and predicted phases of these elements, in the same method. Most of those were relaxed by a learned potential and then loosely by DFT, which in a few left the potential's cell as it was.", "In our tests the cohesive energies of 22 transition metals missed by 0.4 eV per atom on average, and a compound carries its elements' errors in proportion.", "The states at the Fermi level are averaged over about 0.1 eV.", "A label such as Pd1 counts that element's sites, in the structure's order.", "The formation energy is relative to hcp Mg, ω-Zr (lower in r²SCAN than its usual form) and fcc Pd (ferromagnetic in r²SCAN, unlike the real metal; the moments lower that metal by about 10 meV per Pd atom).", "Our list of phases has no other structure of this formula, so none was compared."], "structure": {"cell": {"a": 3.989, "c": 11.888}, "sites": [["Mg", "1a", 0, 0, 0], ["Zr", "2g", 0, 0, 0.3269], ["Pd", "1c", 0.5, 0.5, 0], ["Pd", "2e", 0, 0.5, 0.5], ["Pd", "2h", 0.5, 0.5, 0.3343], ["Pd", "4i", 0, 0.5, 0.1668]], "relaxed_in": "r²SCAN", "before_relaxation": {"source": "a calculated one from the Alexandria database", "space_group": "P4/mmm", "cell": {"a": 4.027, "c": 11.966}, "sites": [["Mg", "1a", 0, 0, 0], ["Zr", "2g", 0, 0, 0.3273], ["Pd", "1c", 0.5, 0.5, 0], ["Pd", "2e", 0, 0.5, 0.5], ["Pd", "2h", 0.5, 0.5, 0.3339], ["Pd", "4i", 0, 0.5, 0.1661]]}}, "values": {"formation_energy_eV_per_atom": -0.747, "energy_above_hull_meV_per_atom": 0, "cohesive_energy_eV_per_atom": 4.91, "band_gap_eV": 0.0, "states_at_fermi_level_per_eV_per_atom": 0.39, "unenhanced_sommerfeld_coefficient_mJ_per_K2_per_mol_of_atoms": 0.92, "density_g_per_cm3": 10.22, "volume_Å3_per_atom": 15.76, "magnetic_order": "none", "dimensions_of_bonding": 3, "is_polar": false, "nearest_neighbours_Å": {"Zr–Pd": 2.76, "Pd–Pd": 2.8, "Mg–Pd": 2.81}, "neighbours": {"Mg": "12 Pd (8 at 2.81 and 4 at 2.82 Å) [cuboctahedron]", "Zr": "12 Pd (4 at 2.76, 4 at 2.82 and 4 at 2.87 Å) [cuboctahedron]", "Pd1": "8 Pd at 2.81 Å and 4 Mg at 2.82 Å [cuboctahedron]", "Pd2": "8 Pd (4 at 2.80 and 4 at 2.82 Å) and 4 Zr at 2.87 Å [cuboctahedron]", "Pd3": "8 Pd (4 at 2.80 and 4 at 2.82 Å) and 4 Zr at 2.82 Å [cuboctahedron]", "Pd4": "2 Zr at 2.76 Å, 2 Mg at 2.81 Å and 8 Pd (2 at 2.81 and 6 at 2.82 Å) [cuboctahedron]"}, "shortest_distances_of_other_pairs_Å": {"Mg–Zr": 3.89, "Mg–Mg": 3.99, "Zr–Zr": 3.99}, "lowest_mixture_of_other_formulas": [{"formula": "MgZr3Pd12", "space_group": "P4/mmm", "share_of_atoms": 0.667, "formation_energy_eV_per_atom": -0.777, "structure_is_from": "Alexandria"}, {"formula": "MgZrPd6", "space_group": "P4/mmm", "share_of_atoms": 0.333, "formation_energy_eV_per_atom": -0.688, "structure_is_by_analogy": true}], "energy_above_that_mixture_meV_per_atom": 0}, "notes_on_the_results": {"notes": ["The relaxed crystal is itself among the listed phases, one from Alexandria.", "No lower state came from starting with parallel spins."]}, "run_times": {"relaxation_and_ground_state": ["The learned potential PET-MAD, first guess at the structure, which DFT may not use (12 atoms): 11 s on 4 vCPUs (Intel Xeon).", "r²SCAN single point, 5 runs (12 atoms): from 12 s (50 k-points, spin-polarised) to 21 s (486 k-points) on 4 vCPUs (AMD EPYC), summing to 78 s.", "r²SCAN relaxation (12 atoms, 196 k-points, 5 steps): 8 s on 16 vCPUs (AMD EPYC).", "r²SCAN single point with band energies (12 atoms, 256 k-points, bands at 126 k-points): 11 s on 16 vCPUs (AMD EPYC).", "Together these used 11 vCPU-minutes."]}}